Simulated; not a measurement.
{"step": "O–H → H on another O, sought towards the channel's middle, in a cell of charge +1", "site": "one of the stack's own O atoms", "place": "2.1 Å into the amorphous HfO₂ from interface 2, amorphous In₃GaZn₂O₈ over amorphous HfO₂", "stack": "amorphous HfO₂ on amorphous In₃GaZn₂O₈", "series": ["a proton's hop in amorphous HfO₂, towards the channel's middle, in a stack of amorphous HfO₂ on amorphous In₃GaZn₂O₈, by its depth at interface 2, amorphous In₃GaZn₂O₈ over amorphous HfO₂"], "model": "The clean cell has 260 atoms and is 11.0 × 11.0 Å in the plane. It repeats 14 Å of amorphous In₃GaZn₂O₈ and 12 Å of amorphous HfO₂, with no vacuum. The periodic stack has 14 Å of amorphous In₃GaZn₂O₈ and 12 Å of amorphous HfO₂, with two abrupt interfaces and no hydrogen. Both glasses were melted and quenched together, with walls to keep their cations from mixing, on the learned potential NEP89, and then annealed on the learned potential PET-MAD, while a restraint kept the layers from polarising along the normal. This one was chosen from 8 that r²SCAN relaxed, by their energies, gaps, built-in fields and odd coordinations. It was quenched as InGaZnO₄, and In then replaced half of the Ga, evenly in depth and on the sites with more neighbours. r²SCAN aged it by keeping whichever of 812 local disturbances lowered it, and relaxed its atoms and its period at a fixed area. The glass rearranged on that replacement, with atoms moving by up to 2.3 Å, so a site may have other neighbours than in the InGaZnO₄ stack. The disorder of so small a cell leaves a built-in field of about 0.4 V/nm in the amorphous In₃GaZn₂O₈, in r²SCAN. It is one model of many possible local structures.", "method": "Plane-wave PAW DFT in our DFT code, with waves that fade out about a cutoff of 510 eV and end at 561, the one k-point (¼, ¼, ¼) and 0.01 eV of Gaussian smearing. A model of springs sketched routes for this step, with its possible partners and the sides from which they meet. A learned potential followed those, and proposed 3 routes. The meta-GGA r²SCAN took a single point at each one's top, and relaxed the ends of the lowest 1, with all atoms free in a fixed lattice. It ran a climbing-image nudged elastic band of five inner images on 1 of them. The screened hybrid HSE06 then relaxed that route's ends and band again. The values in the double range-separated hybrid HISS are single points on HSE06's structures. A charge's periodic images are removed by this study's own solution of Komsa and Pasquarello's model for layered dielectrics. A band edge is the bulk's in the same functional, lined up by the potential in its layer. Every functional's start, top and end were solved with a search for lower electronic states. This is one step at one site of one model, and another mechanism can be lower. The energies have no vibrations, tunnelling or temperature.", "known_errors": "Against 10 measured activation energies of H₂'s reaction with dangling bonds and of the H's loss, with zero-point terms, HSE06 was 0.35 eV off on average (16% of their size). That missed our marks, but beat predicting no change between like cases. The others' mean misses were: HISS 0.36 eV (17%), r²SCAN 0.39 eV (18%). At the Si and Ge of a channel, its barriers counted from H₂ in the gas were on average 0.33 eV too low (21%), and its energies to free an H atom 0.48 eV too high (18%). Some of the measured barriers count from H₂ dissolved in the oxide, which could move that first error by 0.1 eV (6%) either way. Those are all in Si, SiGe, SiC or SiO₂, and no other material's, passivant's or step's energy was checked. In 162 cases drawn at random, a wider search from another seed found a top over 0.1 eV lower in r²SCAN for 11, by up to 1.05 eV (65% of its barrier). In 124 cases, VASP's r²SCAN barrier on the same structures differed by 0.01 eV on average (0.9%).", "notes": ["In HSE06 and r²SCAN the start lies under 0.03 eV below the top, and so is hardly a minimum."], "conventions": "The reaction energy is the end's less the start's. Each is this route's own local minimum, with the reactants or the products side by side, and their lowest form can lie well under it. Atoms keep their numbers in the clean stack, but for added ones and the site's own H, which follow those, and z runs across the layers. Each near atom is given in one periodic image, so a bond may cross the cell's edge. An IAO charge is an atom's charge in our DFT code's intrinsic atomic orbitals. This thin cell's gap is wider than the bulk's, so it can hold a carrier on atoms that it would leave in a thick layer.", "bonds_in_HSE06": {"broken": ["O108–H261"], "formed": ["O99–H261"]}, "barrier_eV": {"HSE06": 0.02, "HISS": 0.03, "r²SCAN": 0.01}, "reverse_barrier_eV": {"HSE06": 0.49, "HISS": 0.55, "r²SCAN": 0.47}, "reaction_energy_eV": {"HSE06": -0.47, "HISS": -0.52, "r²SCAN": -0.46}, "agreement_of_the_functionals": {"spread_of_the_barrier": "0.02 eV, where HSE06's barrier is 0.02 eV", "all_give_the_reaction_energy_one_sign": true}, "paths": {"HSE06": {"distance_along_it_angstrom": [0.0, 0.21, 0.57, 0.92, 1.3, 1.61, 2.0], "uncorrected_energy_eV": [0.0, 0.02, -0.21, -0.3, -0.37, -0.43, -0.47], "lengths_angstrom": {"O99–H261": [1.53, 1.31, 1.02, 0.99, 0.97, 0.97, 0.97], "O108–H261": [1.02, 1.13, 1.53, 1.73, 1.98, 2.25, 2.56]}}, "r²SCAN": {"distance_along_it_angstrom": [0.0, 0.19, 0.56, 0.86, 1.23, 1.59, 1.96], "uncorrected_energy_eV": [0.0, 0.01, -0.2, -0.28, -0.34, -0.42, -0.46], "lengths_angstrom": {"O99–H261": [1.52, 1.33, 1.02, 0.99, 0.98, 0.97, 0.97], "O108–H261": [1.04, 1.13, 1.54, 1.71, 1.94, 2.24, 2.54]}}}, "hydrogen's_vibrations_in_r²SCAN": {"moving_atoms_with_all_others_held": ["H261"], "harmonic_modes_per_cm": {"start": [1011, 1413, 2321], "top": [558, 1177, 1756], "end": [614, 852, 3533]}, "note": "The top's unstable mode needs atoms that are held here, so it isn't among these, and the top's zero-point term keeps a mode too many.", "zero_point_energy_to_add_eV": {"barrier": {"H": -0.078, "D": -0.055}, "reverse_barrier": {"H": -0.093, "D": -0.066}, "reaction_energy": {"H": 0.016, "D": 0.011}}}, "rates": {"about": "Estimates as (kT/h) exp(−barrier/kT), with any zero-point term above, and with no entropy or tunnelling. They are for atoms that already lie as at that end, so the supply of a reactant isn't in them. A barrier under 0.15 eV has none, nor has a path with no top between its ends, or an end that is held or that lies over a dip. The isotope ratio is from the harmonic partition functions of the modes above. An error of 0.1 eV is a factor of 18 at 125 °C, and of 6 at 400 °C.", "reverse at 125 °C": {"log10_per_second": {"HSE06": 7.9, "HISS": 7.1, "r²SCAN": 8.1}, "spread_in_decades": 1.0, "rate_over_that_with_D_for_every_moving_H": 2.3}, "reverse at 400 °C": {"log10_per_second": {"HSE06": 10.2, "HISS": 9.7, "r²SCAN": 10.3}, "spread_in_decades": 0.6, "rate_over_that_with_D_for_every_moving_H": 1.6}}, "electrons_in_HSE06": {"gap of amorphous In₃GaZn₂O₈, eV": 2.26, "start": {"iao_charges": {"H261": 0.34, "O99": -1.03, "O108": -0.73}}, "top": {"iao_charges": {"H261": 0.33, "O99": -1.01, "O108": -0.75}}, "end": {"iao_charges": {"H261": 0.36, "O99": -0.93, "O108": -0.79}}}, "ends_in_HSE06": {"start": [{"atom": "H261", "bonds_angstrom": {"O108": 1.024, "Hf148": 2.223}, "bond_angles_degrees": [124.1]}, {"atom": "O99", "bonds_angstrom": {"Zn46": 1.913, "Hf148": 2.008}, "bond_angles_degrees": [134.8]}, {"atom": "O108", "bonds_angstrom": {"H261": 1.024, "Hf149": 2.123, "Hf156": 2.246, "Hf150": 2.291}, "bond_angles_degrees": [86.3, 104.3, 104.7, 110.2, 110.3, 131.6]}], "end": [{"atom": "H261", "bonds_angstrom": {"O99": 0.965}}, {"atom": "O99", "bonds_angstrom": {"H261": 0.965, "Zn46": 2.015, "Hf148": 2.156}, "bond_angles_degrees": [98.6, 111.4, 129.9]}, {"atom": "O108", "bonds_angstrom": {"Hf149": 2.056, "Hf156": 2.156, "Hf150": 2.164}, "bond_angles_degrees": [103.7, 109.9, 133.7]}]}, "near_atoms_in_HSE06_angstrom": {"start": {"H261": [-0.14, -0.02, -0.1], "O108": [-0.76, -0.51, -0.76], "O99": [0.9, 0.59, 0.84], "Hf148": [-0.18, 2.18, 0.25], "Hf149": [0.14, -2.3, -0.05], "O74": [-1.89, 1.27, 0.84], "O216": [-0.01, 1.72, -1.71], "Zn46": [1.0, -0.45, 2.44], "Hf156": [0.19, -0.17, -2.77], "O207": [-1.63, -2.01, 1.16], "Hf150": [-2.93, -0.38, -0.05], "O247": [2.17, 0.04, -2.09], "O256": [2.12, -2.15, -0.41], "O183": [0.16, -2.29, -2.21], "O238": [1.05, -2.35, 1.87], "Hf162": [3.49, -0.59, -0.65], "O98": [0.38, 3.47, 1.7], "O94": [1.71, 3.47, -0.34], "O226": [-1.69, -0.39, -3.62], "O100": [-3.38, -1.62, -1.59], "Zn53": [2.94, 2.65, 0.94], "O204": [3.96, 1.22, 0.17]}, "top, those over 0.1 Å from the start": {"H261": [0.0, 0.0, 0.0]}, "end, those over 0.1 Å from the start": {"H261": [1.41, 0.39, 0.17], "O99": [1.17, 0.83, 0.99], "Hf148": [-0.3, 2.19, 0.21], "Hf149": [0.12, -2.2, -0.09], "Hf150": [-2.84, -0.41, -0.09], "O247": [2.19, 0.09, -2.0], "Hf162": [3.62, -0.63, -0.71]}}, "run_times": ["r²SCAN relaxation in our DFT code (260 atoms): 135 s on 16 vCPUs (AMD EPYC).", "r²SCAN single point with a search for lower states in our DFT code, 4 runs (260 to 261 atoms): 209 to 277 s each on 32 vCPUs (AMD EPYC).", "sketches of the reaction's routes from a model of springs: 4 s on 2 vCPUs (AMD EPYC).", "searches for saddles and their ends with a learned potential, and not DFT (261 atoms): 11 s on one shared H100.", "r²SCAN single point in our DFT code, 3 runs (261 atoms): 72 to 115 s each on 16 vCPUs (AMD EPYC).", "r²SCAN relaxation of a reaction's end in our DFT code, 2 runs (261 atoms): 234 to 250 s each on 16 vCPUs (AMD EPYC).", "r²SCAN elastic band in our DFT code (261 atoms): 704 s on 32 vCPUs (AMD EPYC).", "HSE06 relaxation in our DFT code (260 atoms): 35 s on one H200.", "HSE06 single point with a search for lower states in our DFT code (260 atoms): 1,199 s on 32 vCPUs (AMD EPYC).", "HSE06 relaxation of a reaction's end in our DFT code (261 atoms): 21 s on one H100.", "HSE06 relaxation of a reaction's end in our DFT code (261 atoms): 23 s on one H200.", "HSE06 elastic band in our DFT code (261 atoms): 99 s on one H200.", "HSE06 single point with a search for lower states in our DFT code, 3 runs (261 atoms): 60 to 64 s each on one H200.", "HISS single point with a search for lower states in our DFT code, 3 runs (261 atoms): 77 to 85 s each on one H200.", "HISS single point with a search for lower states in our DFT code (260 atoms): 1,479 s on 32 vCPUs (AMD EPYC).", "r²SCAN displacements of hydrogen in our DFT code, 3 runs (261 atoms): 246 to 361 s each on 16 vCPUs (AMD EPYC)."]}